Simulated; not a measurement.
{"formula": "CrOF", "space_group": "Cmcm", "property": "lattice thermal conductivity", "of": {"temperature_K": 300}, "method": {"name": "harmonic phonons by finite displacements in r²SCAN+U+rVV10", "program": "Our DFT code for the forces and phonopy 4.13 for the interpolation, with our own scripts for the force constants and sums", "known_error": "In our tests of r²SCAN, 11 of 136 crystals with a measured structure had an imaginary mode, and in 7 crystals whose lowest mode was at 20i to 73i cm⁻¹, VASP's lay within 9 cm⁻¹ of it."}, "notes": ["Wavevectors q are in the reciprocal axes of the conventional cell. After ≡ comes the shortest equivalent one.", "The remaining notes are on the crystal's structure and ground state.", "In our tests on oxides, the gap in r²SCAN with a U missed measured ones by 0.5 eV on average, and was about as often too wide as too narrow.", "r²SCAN+U+rVV10 can choose the wrong magnetic order, or give one to a crystal that really has none."], "caution": "The crystal's structure or ground state is in some doubt; see the notes after the results.", "structure": {"cell": {"a": 3.878, "b": 13.027, "c": 2.985}, "sites": [["Cr", "4c", 0, 0.1842, 0.25], ["O", "4c", 0, 0.7143, 0.25], ["F", "4c", 0, 0.9103, 0.25]], "relaxed_in": "r²SCAN+U+rVV10 (U = 1 eV on Cr)", "starting_structure": "a calculated one from the Alexandria database"}, "values": {"conductivity_W_per_m_K": null}, "ground_state": {"method": "r²SCAN+U+rVV10", "program": "our DFT code", "energy_above_hull_meV_per_atom": 72, "magnetic_order": "ferromagnetic", "kind_of_order_is_decided_in_this_method": false}, "notes_on_the_results": {"notes": ["No conductivity was calculated, since the Boltzmann equation needs every phonon to be real.", "There are imaginary modes at 1 of the 9 wavevectors that were calculated. The lowest calculated mode is 21i cm⁻¹ at the zone-boundary point q = (1, 0, 0) ≡ (0, 1, 0). It has 58% of its kinetic energy on Cr, 24% on F and 18% on O, and moves the atoms mostly along a. So the crystal would probably distort at 0 K, unless zero-point motion prevents it. Heat can make such a structure stable, which harmonic phonons can't show. The interpolation between the waves goes down to 35i cm⁻¹, which may be its own error.", "The remaining notes are on the crystal's structure and ground state.", "Another structure of this formula, one from the Materials Project in space group Pmmn, lies 29 meV per atom below the crystal.", "The magnetic order is undecided, since the lowest states are too close to rank with confidence."]}, "run_times": {"this_property": ["Our DFT code, r²SCAN+U+rVV10 single point (6 atoms, 384 k-points, spin-polarised): 22 s on 4 vCPUs (AMD EPYC).", "Our DFT code, r²SCAN+U+rVV10 single point, 37 runs (spin-polarised): from 11 s (6 atoms, 384 k-points) to 46 s (24 atoms, 96 k-points) on 16 vCPUs (AMD EPYC), summing to 14 min.", "Our DFT code, PBEsol+U single point (6 atoms, 120 k-points, spin-polarised): 7 s on 4 vCPUs (AMD EPYC).", "Our DFT code, PBEsol+U relaxation, 3 runs (6 atoms, spin-polarised): from 10 s (120 k-points, 2 steps) to 17 s (120 k-points, 10 steps) on 4 vCPUs (AMD EPYC), summing to 43 s.", "Our DFT code, PBEsol+U single point with band energies, 2 runs (6 atoms, 448 k-points, spin-polarised): 12 s (bands at 8 k-points) and 16 s (bands at 125 k-points) on 4 vCPUs (AMD EPYC).", "Our DFT code, PBEsol+U DFPT permittivity and Born charges with their ground state (6 atoms, 192 k-points, further k-points of its own for the field's response, spin-polarised): 19 s on 16 vCPUs (AMD EPYC).", "phonopy, phonon spectrum and thermal properties from given force constants (6 atoms): 3 s on 4 vCPUs (AMD EPYC).", "phonopy, phonon density of states from given force constants (6 atoms): 2 s on 4 vCPUs (AMD EPYC).", "Together these used 4.0 vCPU-hours."]}}